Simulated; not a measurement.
{"formula": "Y4InAlO", "space_group": "Cmcm", "property": "Bader charges", "method": {"name": "r²SCAN, with Bader's analysis of the density", "program": "our DFT code", "known_error": "In our tests on over 100 crystals, our DFT code's and VASP's mean charges of an element differed by 0.01 e in the median, and by about 0.3 e at most, in perchlorates, where our DFT code's match a calculation with all the electrons."}, "notes": ["Sites are numbered by element in the order of the structure's list, and are given only where an element's atoms differ by 0.05 e or more.", "A Bader charge is not an oxidation state: in a salt it's usually smaller, and in an alloy it also counts how the atoms share the space.", "Our own script averages the atoms' charges, and gives any maximum of the density on a bond between two like atoms of a non-metal or metalloid to those atoms.", "Electrons between the atoms, as in an electride, count as an atom's unless the density has a maximum there."], "structure": {"cell": {"a": 6.514, "b": 16.293, "c": 6.514}, "sites": [["Y", "4c", 0, 0.0771, 0.25], ["Y", "4c", 0, 0.4167, 0.25], ["Y", "8d", 0.25, 0.25, 0], ["In", "4c", 0, 0.6108, 0.25], ["Al", "4c", 0, 0.8848, 0.25], ["O", "4c", 0, 0.2552, 0.25]], "relaxed_in": "r²SCAN", "starting_structure": "a calculated one from the Alexandria database"}, "values": {"mean_charges_e": {"Y": 1.52, "In": -2.3, "Al": -2.24, "O": -1.55}, "charges_of_unlike_sites_e": {"Y1": 1.54, "Y2": 1.59, "Y3": 1.48}, "mean_basin_volumes_Å3": {"Y": 18.2, "In": 44.5, "Al": 42.0, "O": 13.4}}, "ground_state": {"method": "r²SCAN", "program": "our DFT code", "energy_above_hull_meV_per_atom": 75, "magnetic_order": "none"}, "run_times": {"this_property": ["Our DFT code, r²SCAN single point with Bader charges (14 atoms, 270 k-points): 13 s on 16 vCPUs (AMD EPYC)."]}}